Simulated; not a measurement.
{"formula": "Ac2FeCrO6", "space_group": "P4/mmm", "property": "magnetic ground state among collinear orders", "method": {"name": "r²SCAN+U (U = 2.5 eV on Fe and 1 eV on Cr)", "program": "dft", "known_error": "On oxides and halides with a U in our tests, it told rightly whether a magnet has a net moment or is an antiferromagnet in 158 of 184, missed measured ordered moments by 0.3 μB on average, and gave an order to 10 of 11 that really have none."}, "notes": ["The moments are spins alone, and a site's is that within a sphere whose radius is about 0.4 of its atom's shortest bond.", "A label such as O3 counts that element's sites, in the structure's order.", "The values with spin–orbit coupling rest on a further run, with no atom moved and the spins started along c. All the others leave it out.", "In our tests on oxides, the gap in r²SCAN with a U missed measured ones by 0.5 eV on average, and was about as often too wide as too narrow."], "caution": "Some of these results are doubtful; see the notes after them.", "structure": {"cell": {"a": 5.606, "c": 3.955}, "sites": [["Fe", "1a", 0, 0, 0], ["Cr", "1c", 0.5, 0.5, 0], ["Ac", "2e", 0, 0.5, 0.5], ["O", "1b", 0, 0, 0.5], ["O", "1d", 0.5, 0.5, 0.5], ["O", "4j", 0.2518, 0.2518, 0]], "relaxed_in": "r²SCAN+U (U = 2.5 eV on Fe and 1 eV on Cr)", "starting_structure": "a calculated one from the Alexandria database"}, "values": {"magnetic_order": "antiferromagnetic", "kind_of_order_is_decided_in_this_method": true, "net_moment_μB_per_formula_unit": 0.0, "site_moments_μB": {"Fe": [3.92, -3.92], "Cr": [2.36, -2.36], "O3": [0.08, -0.08]}, "with_spin_orbit": {"sizes_of_spin_moments_μB": {"Fe": 3.92, "Cr": 2.36}}, "without_it_on_the_same_k_points": {"sizes_of_spin_moments_μB": {"Fe": 3.92, "Cr": 2.36}}, "list_of_orders": [{"order": "the ground state's order (spins opposed in all of the Fe–Fe pairs at 3.97 Å, all of the Cr–Cr pairs at 3.97 Å, half of the Cr–Fe pairs at 3.97 Å, half of the Fe–Fe pairs at 5.61 Å and half of the Cr–Cr pairs at 5.61 Å)", "energy_meV_per_magnetic_atom": -78}, {"order": "spins opposed in all of the Fe–Fe pairs at 3.97 Å, all of the Cr–Cr pairs at 3.97 Å, half of the Cr–Fe pairs at 3.97 Å, none of the Fe–Fe pairs at 5.61 Å and all of the Cr–Cr pairs at 5.61 Å", "energy_meV_per_magnetic_atom": -74}, {"order": "spins opposed in all of the Fe–Fe pairs at 3.97 Å, all of the Cr–Cr pairs at 3.97 Å, none of the Cr–Fe pairs at 3.97 Å, none of the Fe–Fe pairs at 5.61 Å and none of the Cr–Cr pairs at 5.61 Å", "energy_meV_per_magnetic_atom": -74}, {"order": "spins opposed in all of the Fe–Fe pairs at 3.97 Å, all of the Cr–Cr pairs at 3.97 Å, all of the Cr–Fe pairs at 3.97 Å, none of the Fe–Fe pairs at 5.61 Å and none of the Cr–Cr pairs at 5.61 Å", "energy_meV_per_magnetic_atom": -68}, {"order": "Cr opposed to Fe (spins opposed in none of the Fe–Fe pairs at 3.97 Å, none of the Cr–Cr pairs at 3.97 Å, all of the Cr–Fe pairs at 3.97 Å, none of the Fe–Fe pairs at 5.61 Å and none of the Cr–Cr pairs at 5.61 Å)", "energy_meV_per_magnetic_atom": -4.8}, {"order": "parallel spins", "energy_meV_per_magnetic_atom": 0}]}, "ground_state": {"method": "r²SCAN+U", "program": "dft", "energy_above_hull_meV_per_atom": 13}, "notes_on_the_results": {"notes": ["By their coarse meshes of k-points, the list's energies can be several meV off.", "Spins are opposed in all of the Cr–Cr pairs at 3.95 Å and in all of the Fe–Fe pairs at 3.95 Å. The spins form (101) layers 1.6 Å apart, two up and two down. The pairs that O bridges at over 140° are Cr–O–Cr at 3.95 Å (180°), all opposed; Fe–O–Fe at 3.95 Å (180°), all opposed; and Cr–O–Fe at 3.96 Å (180°), half opposed.", "This is the lowest state found from 11 collinear starts. The list's distances and energies, per Fe or Cr atom, are from rougher runs with fewer k-points, on the structure relaxed from parallel spins. With the two compared states relaxed and with the full k-points, this state lies 80 meV per Fe or Cr atom below parallel spins. The list leaves out further states, from −73 up.", "In its magnetic order, a distortion shifts atoms by up to 0.01 Å, which is averaged out in the structure that is given."]}}